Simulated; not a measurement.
{"formula": "YPtCuSi2", "space_group": "P4/nmm", "property": "electric field gradients and quadrupole couplings", "method": {"name": "r²SCAN", "program": "dft", "known_error": "These runs use's own PAW data, which differ from the ground state's."}, "notes": ["The gradients are for atoms at rest. Vzz is the tensor's principal value of largest size. A coupling is the size of eQVzz/h, for the isotope's tabulated quadrupole moment Q (Stone, IAEA, INDC(NDS)-0833, 2021). A site's number counts its element's sites in the structure's order.", "Spin–orbit coupling is left out, which can move the gradients at and beside Pt. In our tests it moved some heavy elements' by next to nothing, and Bi's in Bi₂Se₃ by over half.", "We haven't compared a gradient at Pt with measurement, so the known error doesn't cover it."], "caution": "Some of these results are doubtful; see the notes after them.", "structure": {"origin_choice": 2, "cell": {"a": 4.061, "c": 10.037}, "sites": [["Y", "2c", 0.25, 0.25, 0.2385], ["Pt", "2c", 0.25, 0.25, 0.6296], ["Cu", "2a", 0.75, 0.25, 0], ["Si", "2b", 0.75, 0.25, 0.5], ["Si", "2c", 0.25, 0.25, 0.8704]], "relaxed_in": "r²SCAN", "starting_structure": "a guess, made by putting other elements into another crystal's structure, and relaxing or resizing it with learned potentials"}, "values": {"sites": {"Y": {"Vzz_1e21_V_per_m2": 4.54, "asymmetry": 0.0}, "Pt": {"Vzz_1e21_V_per_m2": -4.03, "asymmetry": 0.0, "Vzz_axis": "along c (towards a neighbouring Si)"}, "Cu": {"Vzz_1e21_V_per_m2": -2.3, "asymmetry": 0.0, "isotope": "63Cu", "quadrupole_coupling_size_MHz": 12.2, "highest_NQR_line_MHz": 6.11}, "Si1": {"Vzz_1e21_V_per_m2": -2.32, "asymmetry": 0.0}, "Si2": {"Vzz_1e21_V_per_m2": 0.63, "asymmetry": 0.0}}}, "ground_state": {"method": "r²SCAN", "program": "dft", "energy_above_hull_meV_per_atom": 11, "magnetic_order": "none"}, "notes_on_the_results": {"notes": ["At Pt, a coarser mesh of k-points changes the gradient by 11%.", "By Löwdin's projections in the DFT code, Pt's d orbitals hold 8.94 electrons, and dxy + dx²−y² − (dxz + dyz)/2 − dz² is −0.02, with z along the axis of Vzz. These counts move charge from anions to cations, so they compare only between sites with like neighbours, and to about 0.03 electron. A positive imbalance makes Vzz more positive, but uneven p orbitals, which aren't counted, often outweigh it.", "The gradient at Pt is what is left of large parts that cancel.", "At Y, Cu, Si1 and Si2, a coarser mesh of k-points may change the gradient by up to a quarter, or by 0.04 × 10²¹ V/m² where it is small."]}, "run_times": {"this_property": ["r²SCAN single point with electric field gradients (10 atoms, 2,352 k-points): 48 s on 4 vCPUs (Intel Xeon).", "r²SCAN single point with electric field gradients on a coarser k-mesh as a check (10 atoms, 1,152 k-points): 1.7 min on 4 vCPUs (Intel Xeon).", "r²SCAN single point (10 atoms, 576 k-points): 17 s on 4 vCPUs (AMD EPYC).", "Together these used 11 vCPU-minutes."]}}